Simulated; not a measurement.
{"formula": "MgGeAs2", "space_group": "I-42d", "property": "Seebeck coefficient against doping and temperature", "of": {"carriers": "electrons"}, "method": {"name": "Boltzmann equation at a constant relaxation time, on r²SCAN's bands with spin–orbit coupling", "program": "The DFT code and BoltzTraP2 26.3.1", "known_error": "In our only tests with gaps over 1 eV in r²SCAN, on three oxides and TiCoSb, whose gaps reach 2.2 eV, it fell short of all 14 measured coefficients, typically by a third."}, "notes": ["BoltzTraP2 interpolated the bands from 169 k-points that symmetry leaves distinct, and misses further points near the edges by about 2 meV.", "Each mass is that of one parabolic band with as many electrons and the same conductivity or Seebeck coefficient.", "The values without an axis are for grains of all orientations side by side.", "While one sign of carrier conducts, the coefficient depends on how the relaxation time changes with energy, and not on its length. The second set of values has scattering in proportion to the density of states, which in doped crystals missed measurements by more, nearly always falling short, and sometimes had the wrong sign.", "Doping only moves the Fermi level in the static crystal's bands, which is crude at 10²¹ per cm³. Phonon drag and polarons are left out, and whether the crystal can be so doped or so heated isn't calculated.", "The remaining notes are on the crystal's structure and ground state.", "The gap in r²SCAN is typically 20 to 30% too narrow, by our tests."], "caution": "Some of these results are doubtful; see the notes after them.", "values": {"net_doping_per_cm3": [1e+18, 1e+19, 1e+20, 1e+21], "seebeck_coefficient_microvolt_per_K": {"300 K": [-218, -88, -110, -61], "600 K": [-398, -249, -196, -106], "900 K": [-589, -405, -266, -140]}, "seebeck_coefficient_with_scattering_by_density_of_states_microvolt_per_K": {"300 K": [-163, -25, 71, -13], "600 K": [-268, -95, 36, 19], "900 K": [-384, -193, -31, 41]}, "seebeck_coefficient_by_axis_microvolt_per_K": {"a": {"300 K": [-219, -90, -111, -62], "600 K": [-402, -253, -198, -107], "900 K": [-594, -409, -269, -142]}, "c": {"300 K": [-217, -85, -108, -60], "600 K": [-390, -240, -192, -104], "900 K": [-580, -396, -260, -135]}}, "conductivity_over_relaxation_time_1e18_per_ohm_m_s": {"300 K": [0.23, 1.9, 9.6, 58], "600 K": [0.15, 1.3, 8.2, 52], "900 K": [0.084, 0.8, 6.5, 45]}, "conductivity_over_relaxation_time_by_axis_1e18_per_ohm_m_s": {"a": {"300 K": [0.22, 1.8, 9.8, 59], "600 K": [0.15, 1.3, 8.2, 53], "900 K": [0.083, 0.8, 6.5, 46]}, "c": {"300 K": [0.25, 2.0, 9.2, 57], "600 K": [0.16, 1.3, 8.0, 50], "900 K": [0.084, 0.8, 6.3, 43]}}, "undoped_seebeck_coefficient_microvolt_per_K": {"600 K": -537, "900 K": -278}, "undoped_seebeck_coefficient_with_scattering_by_density_of_states_microvolt_per_K": {"600 K": -937, "900 K": -605}, "undoped_seebeck_coefficient_by_axis_microvolt_per_K": {"a": {"600 K": -580, "900 K": -303}, "c": {"600 K": -464, "900 K": -231}}, "undoped_conductivity_over_relaxation_time_1e18_per_ohm_m_s": {"600 K": 2.8e-05, "900 K": 0.0029}, "undoped_conductivity_over_relaxation_time_by_axis_1e18_per_ohm_m_s": {"a": {"600 K": 2.7e-05, "900 K": 0.0028}, "c": {"600 K": 3.1e-05, "900 K": 0.0031}}, "undoped_carriers_of_each_sign_per_cm3": {"600 K": 130000000000000.0, "900 K": 2.3e+16}, "fermi_level_above_the_conduction_band_bottom_eV": {"300 K": [0.01, 0.13, 0.27, 0.42], "600 K": [-0.07, 0.06, 0.21, 0.39], "900 K": [-0.24, -0.06, 0.13, 0.36]}, "conductivity_mass_in_electron_masses": {"300 K": [0.12, 0.15, 0.29, 0.49], "600 K": [0.18, 0.22, 0.35, 0.54], "900 K": [0.34, 0.35, 0.44, 0.63]}, "seebeck_mass_in_electron_masses": {"300 K": [0.11, 0.14, 0.87, 2.1], "600 K": [0.24, 0.34, 1.0, 1.9], "900 K": [0.7, 0.78, 1.2, 1.8]}, "highest_power_factor_over_relaxation_time_1e10_W_per_m_K2_s": {"300 K": 23, "600 K": 60, "900 K": 88}, "doping_at_that_power_factor_per_cm3": {"300 K": 7e+20, "600 K": 7e+20, "900 K": 9e+20}, "seebeck_coefficient_at_that_power_factor_microvolt_per_K": {"300 K": -75, "600 K": -122, "900 K": -149}, "with_a_coefficient_of_at_least_100_microvolt_per_K": {"highest_power_factor_over_relaxation_time_1e10_W_per_m_K2_s": {"300 K": 18}, "doping_at_that_power_factor_per_cm3": {"300 K": 2e+20}, "seebeck_coefficient_at_that_power_factor_microvolt_per_K": {"300 K": -100}}, "gap_of_these_bands_eV": 1.17}, "structure": {"cell": {"a": 5.963, "c": 11.097}, "sites": [["Mg", "4a", 0, 0, 0], ["Ge", "4b", 0, 0, 0.5], ["As", "8d", 0.2753, 0.25, 0.125]], "relaxed_in": "r²SCAN", "starting_structure": "a calculated one from the Materials Project"}, "ground_state": {"method": "r²SCAN", "program": "dft", "energy_above_hull_meV_per_atom": 8, "magnetic_order": "none"}, "notes_on_the_results": {"notes": ["The bands have a gap of 1.17 eV, against a gap of 1.22 eV without spin–orbit coupling.", "Within 0.3 eV of their bottom, the conduction bands have minima at Γ (one valley), at the zone-boundary point k = (0.5, 0.5, 0) (2 valleys, 0.21 eV higher) and at the zone-boundary point k = (0.5, 0.5, 0) (2 valleys, 0.26 eV higher). Here k is in the reciprocal axes of the conventional cell. Valleys with a barrier of under 15 meV between them count as one.", "The undoped values hang on the gap, and the coefficient above all on the assumption that electrons and holes have the same relaxation time. At 600 and 900 K they hold only for a perfect crystal, since a real one's defects can outnumber so few carriers. At 600 K the coefficient can be tens of μV/K off, since the sums count no state over 18 kT from the Fermi level. At 300 K the gap is too wide for the sums to give them.", "The highest power factor is sought among the dopings of 10¹⁷ to 10²¹ per cm³ that give the coefficient the carriers' own sign, and leave the Fermi level within 0.5 eV of the gap. At 300 K its coefficient is under 100 μV/K in size, so the carriers' own conduction of heat would leave a poor thermoelectric."]}, "run_times": {"this_property": ["r²SCAN+SOC single point with band energies, 4 runs (8 atoms, 75 k-points): from 15 s (bands at 27 k-points) to 44 s (bands at 64 k-points) on 16 vCPUs (AMD EPYC), summing to 2.1 min.", "BoltzTraP2, band interpolation and Boltzmann transport (8 atoms, 16 bands, 169 irreducible k-points): 8 s on 4 vCPUs (AMD EPYC).", "BoltzTraP2, band interpolation and search for valleys (8 atoms, 16 bands, 169 irreducible k-points): 7 s on 4 vCPUs (AMD EPYC).", "Together these used 35 vCPU-minutes."]}}